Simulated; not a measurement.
{"formula": "Y2Te3", "space_group": "R-3m", "property": "point defect", "of": {"defect": "Mg on Y's site"}, "method": {"name": "HSE06 supercell at one k-point, with the atoms held where r²SCAN+rVV10 left them after a search in PBEsol, and corrected for its size", "program": "VASP 6.6.1, with our DFT code for the band gap and the permittivities, and pydefect 0.10.1 for the correction"}, "notes": ["Charges from +3 to −1 were calculated, in a supercell of 50 atoms whose images lie 11.5 Å apart. There, at one mean-value k-point, away from Γ, VASP relaxed 14 defect structures with PBEsol, and then, with r²SCAN+rVV10, the best at each charge that the defect held. A relaxation stops, often at its first step in the second functional, once it is predicted to gain under 4 meV more in the first or 8 meV in the second, and that gain is counted. One that runs out of steps may have up to 50 meV left. The size correction (after Kumagai and Oba) uses a static permittivity of 7.7 to 17.2 by axis.", "Only the nearest neighbours are listed, so longer bonds may be left out.", "A shallow level's depth isn't the hybrid's own, since the model takes its mass and permittivity from the study in r²SCAN.", "The remaining notes are on the crystal's structure and ground state.", "The gap in r²SCAN+rVV10 is typically 20 to 30% too narrow, by our tests.", "With spin–orbit coupling a gap in r²SCAN+rVV10 is usually too narrow, so it needn't be nearer the real one than the gap without."], "caution": "Some of these results are doubtful; see the notes after them.", "values": {"host_band_gap_eV": 1.51, "stable_charges": [0, -1], "transition_levels": [{"charges": "0/-1", "above_valence_band_eV": 0.05, "below_conduction_band_eV": 1.46, "kind": "shallow acceptor"}]}, "structure": {"cell": {"a": 4.365, "c": 31.413}, "sites": [["Y", "6c", 0, 0, 0.3969], ["Te", "3a", 0, 0, 0], ["Te", "6c", 0, 0, 0.2196]], "relaxed_in": "r²SCAN+rVV10", "starting_structure": "a calculated one from the Alexandria database"}, "ground_state": {"method": "r²SCAN+rVV10", "program": "our DFT code", "energy_above_hull_meV_per_atom": 74, "magnetic_order": "none"}, "notes_on_the_results": {"notes": ["VASP then ran HSE06 on two of the defect's structures and on the perfect cell, with the atoms held. Those are the states that were stable in r²SCAN or might become so, and the hybrid hasn't tested any other charge. The valence-band top is the perfect cell's highest level, moved by r²SCAN's step from its k-point to the true top, and the gap of 1.5 eV is HSE06's by our DFT code. These values leave out spin–orbit coupling, which narrows the ground state's gap by 0.21 eV.", "As the Fermi level rises through the gap, the defect's charge goes from 0 to −1. (0/−1) is shallow: no deeper state of its hole was found, and a hydrogen-like model with a calculated band mass of 0.65 free-electron masses binds it by roughly 0.051 eV. No positive state was found to be stable in the gap.", "Counting from the valence-band top, the study from r²SCAN+rVV10's energies, in the same gap, has (0/−1) shallow, about 0.051 eV from the valence-band top by a hydrogen-like model.", "At a charge of −1, it has 3 Te at 2.75 Å, where Y had 6 Te at 2.97 to 3.22 Å (of which 3 Te are now 3.58 to 3.70 Å away), and lies 0.7 Å off the site.", "In HSE06 some of the charge is in a band at a charge of 0, so that state is left out.", "These further numbers aren't settled. A state at a charge of 0 isn't counted, since some of the charge is in a band. If it is counted, then by HSE06's own states, at 0 and −1, (0/−1) lies 0.10 eV inside the valence band. The energy of so spread a hole depends on the cell. At its one k-point, the perfect crystal's highest filled level lies 0.28 eV below the valence-band top, and the hole gains up to 0.08 eV by exchange with itself.", "The remaining notes are on the crystal's structure and ground state.", "The crystal lies 74 meV per atom above another structure of this formula, one from the Materials Project in space group Fddd."], "on_the_method": {"known_error": "Only two deep acceptors' levels were checked, which were 0.06 and 0.13 eV deeper than measured."}}, "run_times": {"this_property": ["Our DFT code, r²SCAN single point, 2 runs (5 atoms): 5 s (64 k-points) and 9 s (338 k-points) on 4 vCPUs (Intel Xeon).", "Our DFT code, r²SCAN single point with band energies, 4 runs (5 atoms): from 7 s (64 k-points, bands at 19 k-points) to 9 s (64 k-points, bands at 49 k-points) on 4 vCPUs (Intel Xeon), summing to 31 s.", "Our DFT code, HSE06 single point with band energies (5 atoms, 100 k-points, bands at 4 k-points): 80 s on 16 vCPUs (Intel Xeon).", "Our DFT code, r²SCAN DFPT Γ-point phonons, permittivity and Born charges with their ground state (5 atoms, 100 k-points, 500-point k-mesh for the density and further k-points of its own for the field's response): 71 s on 16 vCPUs (Intel Xeon).", "pydefect, finite-size charge corrections, 19 runs: 1 to 4 s each on 4 vCPUs (AMD EPYC), summing to 40 s.", "Its runs, timed or not, include those on the perfect crystal, and the semilocal search for the defect's structures."]}}